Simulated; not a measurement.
{"formula": "SrAg2NpBr8", "space_group": "P-1", "property": "Bader charges", "method": {"name": "r²SCAN+U (U = 1 eV on Np), with Bader's analysis of the density", "program": "our DFT code", "known_error": "In our tests on over 100 crystals, our DFT code's and VASP's mean charges of an element differed by 0.01 e in the median, and by about 0.3 e at most, in perchlorates, where our DFT code's match a calculation with all the electrons."}, "notes": ["Sites are numbered by element in the order of the structure's list, and are given only where an element's atoms differ by 0.05 e or more.", "A Bader charge is not an oxidation state: in a salt it's usually smaller, and in an alloy it also counts how the atoms share the space.", "Our own script averages the atoms' charges, and gives any maximum of the density on a bond between two like atoms of a non-metal or metalloid to those atoms.", "The values leave out spin–orbit coupling.", "The remaining notes are on the crystal's structure and ground state.", "The ground state's moments on neptunium are the spins alone, without the orbital moments that spin–orbit coupling brings. The real moments on neptunium, and their order, may be quite different, or they may vanish.", "r²SCAN+U can choose the wrong magnetic order, or give one to a crystal that really has none."], "caution": "The crystal's structure or ground state is in some doubt; see the notes after the results.", "structure": {"cell": {"a": 6.923, "b": 7.122, "c": 8.938, "alpha": 71.75, "beta": 89.33, "gamma": 78.31}, "sites": [["Ag", "2i", 0.4898, 0.3209, 0.1874], ["Sr", "1a", 0, 0, 0], ["Np", "1b", 0, 0, 0.5], ["Br", "2i", 0.0898, 0.2608, 0.2075], ["Br", "2i", 0.1262, 0.2225, 0.6699], ["Br", "2i", 0.372, 0.7632, 0.5217], ["Br", "2i", 0.4104, 0.7431, 0.0799]], "relaxed_in": "r²SCAN+U (U = 1 eV on Np)", "starting_structure": "a calculated one from the Alexandria database"}, "values": {"mean_charges_e": {"Ag": 0.51, "Sr": 1.61, "Np": 2.17, "Br": -0.6}, "charges_of_unlike_sites_e": {"Br1": -0.64, "Br2": -0.63, "Br3": -0.51, "Br4": -0.62}, "mean_basin_volumes_Å3": {"Ag": 24.3, "Sr": 20.4, "Np": 19.7, "Br": 39.6}}, "ground_state": {"method": "r²SCAN+U", "program": "our DFT code", "energy_above_hull_meV_per_atom": 28, "magnetic_order": "antiferromagnetic", "kind_of_order_is_decided_in_this_method": false}, "notes_on_the_results": {"notes": ["The remaining notes are on the crystal's structure and ground state.", "The magnetic order is undecided, since the lowest states are too close to rank with confidence."]}, "run_times": {"this_property": ["Our DFT code, r²SCAN+U single point with Bader charges (24 atoms, 60 k-points, spin-polarised): 1.8 min on 16 vCPUs (Intel Xeon)."]}}